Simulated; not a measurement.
{"formula": "Ba3W2O9", "space_group": "R-3c", "property": "point defect", "of": {"defect": "K on Ba's site"}, "method": {"name": "HSE06 supercell at one k-point, with the atoms held where r²SCAN left them after a search in PBEsol, and corrected for its size", "program": "VASP 6.6.1, with our DFT code for the band gap and the permittivities, and pydefect 0.10.1 for the correction", "known_error": "Only two deep acceptors' levels were checked, which were 0.06 and 0.13 eV deeper than measured; it binds localised holes less deeply than our study in r²SCAN, by up to 2 eV in the widest gaps."}, "notes": ["Charges from +1 to −1 were calculated, in a supercell of 56 atoms whose images lie 10.2 Å apart. There, at one mean-value k-point, away from Γ, VASP relaxed seven defect structures with PBEsol, and then, with r²SCAN, the best at each charge that the defect held. A relaxation stops, often at its first step in the second functional, once it is predicted to gain under 4 meV more in the first or 8 meV in the second, and that gain is counted. One that runs out of steps may have up to 50 meV left. The size correction (after Kumagai and Oba) uses a static permittivity of 17.2 to 18.2 by axis.", "This K has no valence electron left to give once the defect's charge is −1, so at +1 the further holes are on the host's atoms, some of which may have formed a new bond. Only the nearest neighbours are listed, so longer bonds may be left out.", "The remaining notes are on the crystal's structure and ground state.", "In a wide-gap oxide of Ti, V, Nb, Ta, Mo or W, the gap in r²SCAN is typically 0 to 15% below the measured edge of absorption, by our tests."], "caution": "Some of these results are doubtful; see the notes after them.", "values": {"host_band_gap_eV": 5.01, "stable_charges": [1, 0, -1], "transition_levels": [{"charges": "+1/0", "above_valence_band_eV": 0.87, "below_conduction_band_eV": 4.14}, {"charges": "0/-1", "above_valence_band_eV": 0.88, "below_conduction_band_eV": 4.13}]}, "structure": {"cell": {"a": 10.158, "c": 13.996}, "sites": [["Ba", "18e", 0.3291, 0, 0.25], ["W", "12c", 0, 0, 0.145], ["O", "18e", 0.8549, 0, 0.25], ["O", "36f", -0.0014, 0.1604, 0.0897]], "relaxed_in": "r²SCAN", "starting_structure": "a measured one from the Crystallography Open Database"}, "ground_state": {"method": "r²SCAN", "program": "our DFT code", "energy_above_hull_meV_per_atom": 0, "magnetic_order": "none"}, "notes_on_the_results": {"notes": ["VASP then ran HSE06 on four of the defect's structures and on the perfect cell, with the atoms held. Those are the states that were stable in r²SCAN or might become so, and the hybrid hasn't tested any other charge. The valence-band top is the perfect cell's highest level, moved by r²SCAN's step from its k-point to the true top, and the gap of 5.0 eV is HSE06's by our DFT code. These values leave out spin–orbit coupling, which narrows the ground state's gap by 0.05 eV.", "As the Fermi level rises through the gap, the defect's charge goes from +1 to 0, then −1. (+1/0) lies 0.87 eV above the valence-band top and 4.14 eV below the conduction-band bottom. (0/−1) lies 0.88 eV above the valence-band top and 4.13 eV below the conduction-band bottom.", "Counting from the valence-band top, the study from r²SCAN's energies, in the same gap, has (+1/0) unsettled at 0.30 eV; (0/−1) at 1.20 eV. That study's energy at a charge of 0 isn't plain r²SCAN's, whose self-interaction tends to spread a carrier. The trapped hole's energy is taken from its orbital, as calculated in the same structure without that carrier.", "At a charge of −1, it has 12 O at 2.89 to 3.04 Å and 2 W at 3.50 Å, where Ba had 12 O at 2.82 to 3.03 Å and 2 W at 3.52 Å. At a charge of 0, with one unpaired electron and 90% of the atoms' spin on two O, it has 12 O at 2.87 to 3.16 Å and 2 W at 3.44 Å, where Ba had 12 O at 2.82 to 3.03 Å and 2 W at 3.52 Å. At a charge of +1, it has 12 O at 2.71 to 3.30 Å, where Ba had 12 O at 2.82 to 3.03 Å, and lies 0.3 Å off the site, and one O atom has moved 0.9 Å off its site.", "At a charge of +1, HSE06 leaves a force of 1.0 eV/Å, net of any in the perfect cell, on an atom, so that state might gain up to some tenths of an eV by relaxing. With self-interaction taken out, the study in r²SCAN traps a hole 1.20 eV from the valence-band top, at a charge of 0. Methods can differ by half an eV or more on such a carrier, even on one structure.", "The charge 0 is stable by only 0.01 eV, which is within this method's error, so it may not be stable at all. In the study in r²SCAN, the last hole at a charge of +1 is bound hardly more deeply, if at all, than one that traps itself in the perfect crystal, which gains 0.82 eV with its self-interaction avoided. So it may belong or pass to the host, and that charge may not be stable. In such a compound of W, HSE06's gap may be too wide as well as too narrow, and the levels' depths err with it."]}, "run_times": {"this_property": ["Our DFT code, HSE06 single point with band energies (28 atoms, 3×3×3 k-mesh, bands at 2 k-points): 1.7 min on 16 vCPUs (AMD EPYC).", "Our DFT code, r²SCAN single point with band energies (28 atoms, 54 k-points, bands at 4 k-points): 16 s on 4 vCPUs (AMD EPYC).", "Our DFT code, r²SCAN DFPT Γ-point phonons, permittivity and Born charges with their ground state (28 atoms, 3×3×3 k-mesh, further k-points of its own for the field's response): 56 s on 16 vCPUs (AMD EPYC).", "pydefect, finite-size charge corrections, 17 runs: 2 to 3 s each on 4 vCPUs, summing to 38 s.", "Its runs, timed or not, include those on the perfect crystal, and the semilocal search for the defect's structures."]}}